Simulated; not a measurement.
{"formula": "In(OH)3", "space_group": "R-3", "property": "relaxed structure and ground state", "method": {"name": "AM05", "program": "VASP 6.6.1", "in_general": "The crystal is relaxed with density functional theory in VASP, a plane-wave PAW code, using AM05, a GGA functional, with spin. DFT starts from a learned potential's guess (PET-MAD or PET-OMat) where that lies near the starting structure, and from the starting structure too where the guess goes far. A few collinear magnetic orders are tried wherever a moment survives, and the relaxation keeps the starting symmetry unless such an order lowers it. All this is at 0 K, for perfectly ordered crystals, without zero-point energy, spin–orbit coupling, a Hubbard U or long-range dispersion forces. VASP gives the energies, forces and stresses, and our own optimiser moves the atoms and the cell, with the stress corrected for the finite cutoff.", "caveats": ["The real crystal is cubic, with each H in one of two places at random. This is an ordered model of it."]}, "structure": {"cell": {"a": 11.261, "c": 6.836}, "sites": [["In", "3a", 0, 0, 0], ["In", "9e", 0.5, 0, 0], ["O", "18f", 0.004, 0.1641, 0.1738], ["O", "18f", 0.0552, 0.2734, 0.6087], ["H", "18f", 0.0269, 0.5998, 0.6453], ["H", "18f", 0.0787, 0.8813, 0.7364]], "relaxed_in": "AM05", "starting_structure": "a calculated one from the Materials Project", "before_relaxation": {"space_group": "R-3", "cell": {"a": 11.299, "c": 6.842}, "sites": [["In", "3a", 0, 0, 0], ["In", "9e", 0.5, 0, 0], ["O", "18f", 0.0059, 0.1628, 0.1761], ["O", "18f", 0.0541, 0.2744, 0.6059], ["H", "18f", 0.0256, 0.6002, 0.6485], ["H", "18f", 0.0758, 0.8808, 0.7379]]}}, "values": {"volume_Å3_per_atom": 8.94, "density_g_per_cm3": 4.4, "band_gap_eV": 2.93, "least_direct_gap_eV": 3.03, "magnetic_order": "none"}, "notes_on_the_results": {"notes": ["Relaxed In(OH)₃: space group R-3, 28 atoms in the primitive cell, 8.94 Å³ per atom, 4.40 g/cm³", "Neighbours: In1 has 6 O at 2.18 Å [InO₆ octahedron, angles 87 to 93°]. In2 has 6 O (2 at 2.16, 2 at 2.17 and 2 at 2.20 Å) [InO₆ octahedron, angles 86 to 94°]. O1 has 1 H at 1.01 Å and 2 In at 2.16 and 2.18 Å (In–O–In 132°). O2 has 1 H at 1.01 Å and 2 In at 2.17 and 2.20 Å (In–O–In 130°). H1 has 1 O at 1.01 Å, and faces 1 O at 1.77 Å (O–H···O 175°). H2 has 1 O at 1.01 Å, and faces 1 O at 1.62 Å (O–H···O 173°). The shortest In–In distance is 3.97 Å.", "Elemental O couldn't be calculated in AM05, so there is no formation energy.", "Magnetism: no moments survive from a start with parallel spins.", "Band gap (AM05): 2.93 eV, indirect, from the zone-boundary point k = (0, 1, 0.5) to Γ. The least direct gap is 3.03 eV, at Γ. Here k is in the reciprocal axes of the conventional cell."]}, "run_times": {"this_calculation": ["The learned potential PET-MAD, first guess at the structure, which DFT may not use (28 atoms): 15 s on 4 vCPUs (AMD EPYC).", "VASP, AM05 single point, 2 runs (28 atoms): 54 s (3×3×3 k-mesh, spin-polarised, light settings) and 1.8 min (5×5×5 k-mesh) on 32 vCPUs.", "The learned potential PET-OMat, finite-difference Hessian to precondition DFT's relaxation (28 atoms): 11 s on 4 vCPUs (Intel Xeon).", "VASP, AM05 relaxation (28 atoms, 3×3×3 k-mesh, 5 steps): 2.3 min on 32 vCPUs (AMD EPYC).", "VASP, AM05 single point with band energies (28 atoms, 32 k-points, bands at 47 k-points): 3.2 min on 32 vCPUs (AMD EPYC).", "Together these used 4.3 vCPU-hours."]}}